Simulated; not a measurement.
{"formula": "K4OI2", "space_group": "I4/mmm", "property": "orbital make-up of the electronic states", "method": {"name": "r²SCAN+rVV10, with Löwdin's projections of the states", "program": "our DFT code", "known_error": "In our tests on 61 crystals, our DFT code and VASP agreed within 0.05 eV on a centre and 1 point on a share nine times in ten, but another choice of orbitals often changes a share by 10 to 60% of itself, and typically moves a centre by 0.1 eV, or by 0.3 for an early metal's d and 0.7 for a metal's p."}, "notes": ["Our DFT code projects the states on free atoms' orbitals, made orthogonal by Löwdin's method, and our own script averages over energy, so counts and shares are approximate.", "A shell's centre is the mean energy of the middle 80% of its filled states, over all its element's atoms, and its marks are the means around their 10% and 90% points. Its count includes its share of the bonds, so a formally empty shell has one too.", "What a shell has below the lowest energy that is counted, as in the 2s bands of N, O and F, is left out, so its count can be short.", "Energies are from the valence-band top, and states are counted down to −12 eV, or −17 for K 3p. A shell may have gaps between its marks, so its centre is a mean and needn't be a level. Weight in a distant band can pull a mark far out, and the centre too.", "The shares of the highest filled and the lowest empty state are means over any states that are degenerate with them. Those within 0.3 eV can differ, since a flatter band nearby can outweigh that state.", "These states are calculated without spin–orbit coupling, which would split I 5p.", "The remaining notes are on the crystal's structure and ground state.", "The gap in r²SCAN+rVV10 is typically 20 to 30% too narrow, by our tests."], "caution": "Some of these results are doubtful; see the notes after them.", "values": {"filled_shells": {"K 3p": {"electrons_per_atom": 6.0, "centre_eV": -14.16, "lower_mark_eV": -14.6, "upper_mark_eV": -13.4}, "O 2p": {"electrons_per_atom": 5.4, "centre_eV": -0.45, "lower_mark_eV": -0.7, "upper_mark_eV": -0.1}, "I 5p": {"electrons_per_atom": 5.7, "centre_eV": -3.47, "lower_mark_eV": -3.8, "upper_mark_eV": -3.2}}, "shares_within_0.3_eV_of_the_valence_band_top_percent": {"O 2p": 92, "the rest": 7}, "shares_within_0.3_eV_of_the_conduction_band_bottom_percent": {"I 5p": 2, "O 2p": 1, "the rest": 97}, "shares_of_the_highest_filled_state_percent": {"O 2p": 94, "the rest": 6}, "shares_of_the_lowest_empty_state_percent": {"the rest": 100}}, "structure": {"cell": {"a": 5.215, "c": 17.321}, "sites": [["K", "4c", 0, 0.5, 0], ["K", "4e", 0, 0, 0.1478], ["O", "2a", 0, 0, 0], ["I", "4e", 0, 0, 0.3527]], "relaxed_in": "r²SCAN+rVV10", "starting_structure": "a calculated one from the Materials Project"}, "ground_state": {"method": "r²SCAN+rVV10", "program": "our DFT code", "energy_above_hull_meV_per_atom": 0, "magnetic_order": "none"}, "notes_on_the_results": {"notes": ["The highest energy at which K 3p holds most of the states is −12.90 eV, and the next band begins 8.90 eV above that.", "The rest of the states lies in shells that aren't named, such as most elements' outer s, or in no orbital, as between the atoms. At the conduction-band bottom it is so large that the named shells are a poor description. Most metals' empty p shells aren't projected on, so their neighbours' counts and shares take in part of that weight."]}, "run_times": {"this_property": ["Our DFT code, r²SCAN+rVV10 single point with density of states (7 atoms, 5×5×5 k-mesh, 11×11×11 k-mesh for the density of states): 21 s on 16 vCPUs (AMD EPYC)."]}}